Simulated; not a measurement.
{"formula": "Li3NiCoMnO6", "space_group": "C2", "property": "the optical frequencies, with the atoms that move in each", "method": {"name": "lattice dynamics at Γ, starting from the crystal as relaxed in revPBE", "program": "our DFT code", "run_in": "revPBE", "as_run": ["Our DFT code calculated the vibrations at Γ by perturbation theory in revPBE, for the relaxed crystal, in its magnetic order."], "in_general": "The harmonic frequencies at the zone centre of the primitive cell are calculated in the ground state's own method and magnetic order, for a metal or an insulator. They leave out the longitudinal shift, anharmonicity and the rest of the zone, so they can't show that a crystal is stable. Against 15 or more crystals' measurements, r²SCAN's and HSE06's highest frequency was typically 2 or 3% off, more if soft. Our DFT code gives the force constants, or VASP the forces on displaced atoms, from which our own scripts take them. The scripts impose the crystal's symmetry and the acoustic sum rule, and find the modes.", "caveats": ["The real crystal has Ni, Co and Mn mixed on one site. This is an ordered model of it."]}, "notes": ["Our DFT code calculated the vibrations at Γ by perturbation theory in revPBE, for the relaxed crystal, in its magnetic order."], "structure": {"cell": {"a": 5.047, "b": 8.695, "c": 5.109, "beta": 109.36}, "sites": [["Li", "2a", 0, 0, 0], ["Li", "2a", 0, 0.3323, 0], ["Li", "2a", 0, 0.6725, 0], ["Ni", "2b", 0, 0.1676, 0.5], ["Co", "2b", 0, 0.8336, 0.5], ["Mn", "2b", 0, 0.4998, 0.5], ["O", "4c", 0.2222, 0.6655, 0.7237], ["O", "4c", 0.2487, 0.4916, 0.2811], ["O", "4c", 0.2503, 0.3437, 0.7225]], "relaxed_in": "revPBE", "starting_structure": "a calculated one from the Materials Project"}, "values": {"lowest_optical_vibration_at_Γ_in_cm⁻¹": 166, "highest_vibration_at_Γ_without_the_longitudinal_shift_in_cm⁻¹": 554}, "notes_on_the_results": {"notes": ["Optical vibrations at Γ in cm⁻¹, each with the element that has the largest share of its kinetic energy: 166 (40% Ni), 180 (57% Li), 202 (92% Li), 238 (35% Li), 247 (65% Ni), 248 (65% Ni), 274 (58% Li), 286 (49% Li), 299 (35% Mn), 307 (74% Li), 320 (90% Li), 332 (53% Li), 338 (53% Li), 351 (81% O), 361 (61% O), 364 (62% O), 365 (65% Li), 385 (64% Li), 403 (83% O), 403 (83% O), 415 (92% O), 429 (84% O), 437 (84% O), 450 (75% O), 453 (67% O), 466 (97% O), 466 (96% O), 479 (95% O), 491 (76% O), 497 (82% O), 513 (98% O), 521 (43% O), 554 (100% O). In a polar crystal these are the transverse frequencies.", "Each element's frequency in cm⁻¹, if one of its atoms moved in every primitive cell, all in step, with the other atoms held, as a root mean square over sites and directions: Li 312, Ni 228, Co 327, Mn 317 and O 424. The root mean square of all the frequencies at Γ, with the three acoustic ones as zero, is 369 cm⁻¹."]}, "run_times": {"this_calculation": ["Our DFT code, revPBE DFPT Γ-point phonons with their ground state (24 atoms, 108 k-points, spin-polarised): 18 min on 16 vCPUs (AMD EPYC)."]}}